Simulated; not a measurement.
{"formula": "GaP0.967N0.033", "space_group": "P6_3mc", "property": "random alloy", "of": {"alloy": "GaP1-xNx", "x": 0.033}, "method": {"name": "r²SCAN on a special quasirandom cell of 120 atoms, at 0 K and without the entropy of mixing; the gap is HSE06's without spin–orbit coupling, self-consistent on one k-point, plus what a dense mesh adds in the end members, and with degenerate band edges averaged", "program": "The DFT code, and icet 4.0 for the arrangement", "known_error": "In our tests on 14 alloys of tetrahedral semiconductors, the gap (with spin–orbit coupling, where that was calculated) was on average 0.2 eV narrower than the measured one (mostly at low temperature)."}, "notes": ["A point with no name holds a band edge of an end member, and in the alloy may lie on a valley's slope.", "The gap with spin–orbit coupling is HSE06's, less the 0.03 eV that the coupling takes from the end members' gaps in r²SCAN, in proportion.", "In our tests two codes' mixing energies differed by up to 1.3 meV per atom, which here would be 0.08 eV in the interaction parameter.", "The cell holds only 2 N atoms, so it is a rough stand-in for a random alloy, above all for the bowing.", "The distances are means over each shared site's 4 nearest atoms.", "The formation energy is relative to α-Ga, black P (measured enthalpies usually start from red P or else from white P, which lies higher) and N₂ molecules.", "Coordinates of k are in the reciprocal axes of the conventional cell."], "structure": {"cell": {"a": 3.819, "c": 6.299}, "sites": [["Ga", "2b", "1/3", "2/3", 0], [{"P": 0.967, "N": 0.033}, "2b", "1/3", "2/3", 0.3739]], "relaxed_in": "r²SCAN", "starting_structure": "one between the relaxed GaP and GaN, both begun in the structure of GaP, which is a calculated one from the Open Quantum Materials Database"}, "values": {"band_gap_eV": 2.09, "band_gap_with_spin_orbit_eV": 2.06, "gap_type": "indirect", "valence_top_at": "Γ", "conduction_bottom_at": "M", "least_direct_gap_eV": 2.09, "gaps_to_the_conduction_edge_at_other_points_eV": {"near k = (0.45, 0, 0.33)": 2.22}, "bowing_at_this_x_eV": 8.25, "end_members_gaps_in_this_structure_eV": {"GaP": 2.17, "GaN": 3.2}, "mixing_energy_meV_per_atom": 20.7, "interaction_parameter_eV_per_shared_site": 1.283, "formation_energy_eV_per_atom": -0.5, "density_g_per_cm3": 4.18, "volume_Å3_per_atom": 19.89, "volume_above_vegards_law_percent": -0.1, "mean_nearest_neighbour_distances_Å": {"Ga–P": 2.36, "Ga–N": 2.04}}, "ground_state": {"method": "r²SCAN", "program": "dft", "energy_above_hull_meV_per_atom": 30}, "notes_on_the_results": {"notes": ["The bowing is of the gap from Γ to M, which is 2.21 eV in GaP and 6.37 in GaN.", "Among measured and predicted phases the hull is of GaP (F-43m) and GaN (P6_3mc), and lies 9 meV per atom below the end members in this structure, from which the mixing energy is taken.", "The structure is the supercell's average, in GaP's symmetry, and the atoms lie up to 0.31 Å from its sites. A learned potential took the relaxation's first steps, and DFT finished it."]}, "run_times": {"this_property": ["r²SCAN single point, 2 runs (4 atoms): 3 s (600 k-points) and 4 s (144 k-points, spin-polarised) on 4 vCPUs.", "r²SCAN relaxation (4 atoms, 144 k-points, 4 steps): 3 s on 4 vCPUs (Intel Xeon 6975P-C).", "r²SCAN single point with band energies, 3 runs (4 atoms, 144 k-points): from 8 s (bands at 88 k-points) to 8 s (bands at 15 k-points) on 4 vCPUs, summing to 24 s.", "The learned potential PET-MAD, first guess at the structure, which DFT may not use (4 atoms): 9 s on 4 vCPUs (AMD EPYC).", "r²SCAN single point, 4 runs (4 atoms): from 6 s (1,008 k-points) to 10 s (240 k-points) on 4 vCPUs (AMD EPYC), summing to 31 s.", "r²SCAN relaxation (4 atoms, 245 k-points, 4 steps): 6 s on 4 vCPUs (AMD EPYC).", "r²SCAN relaxation (120 atoms, 2×2×2 k-mesh, 4 steps): 92 s on 16 vCPUs (AMD EPYC).", "r²SCAN single point with band energies, 4 runs (4 atoms): from 5 s (245 k-points, bands at 3 k-points) to 6 s (245 k-points, bands at 125 k-points) on 4 vCPUs (AMD EPYC), summing to 21 s.", "r²SCAN single point with band energies (120 atoms, 1 k-point, bands at 9 k-points): 73 s on 16 vCPUs (AMD EPYC).", "The learned potential PET-MAD, relaxations of the shaken end members, with the choice of their supercell (120 atoms): 55 s on 4 vCPUs (AMD EPYC).", "HSE06 single point with band energies, 4 runs (4 atoms, bands at 3 k-points): from 9 s to 12 s (both of those: 30 k-points) on 16 vCPUs (AMD EPYC), summing to 44 s.", "icet and the learned potential PET-MAD, search for a special quasirandom structure, and its relaxation to start DFT from (120 atoms): 43 s on 4 vCPUs (AMD EPYC).", "r²SCAN+SOC single point with band energies, 2 runs (4 atoms, 30 k-points, bands at 3 k-points): 7 to 9 s each on 4 vCPUs (AMD EPYC).", "HSE06 single point with unfolded bands (120 atoms, 1 k-point, bands at 3 k-points): 31 min on 32 vCPUs (AMD EPYC).", "Together these used 18 vCPU-hours.", "Its runs, timed or not, include those on its pure end members."]}}